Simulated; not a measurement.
{"formula": "Rb2CaCu3F12", "space_group": "C2/m", "property": "orbital make-up of the electronic states", "method": {"name": "r²SCAN, with Löwdin's projections of the states", "program": "our DFT code", "known_error": "In our tests on 61 crystals, our DFT code and VASP agreed within 0.05 eV on a centre and 1 point on a share nine times in ten, but another choice of orbitals often changes a share by 10 to 60% of itself, and typically moves a centre by 0.1 eV, or by 0.3 for an early metal's d and 0.7 for a metal's p."}, "notes": ["Our DFT code projects the states on free atoms' orbitals, made orthogonal by Löwdin's method, and our own script averages over energy, so counts and shares are approximate.", "A shell's centre is the mean energy of the middle 80% of its filled states, over all its element's atoms, and its marks are the means around their 10% and 90% points. Its count includes its share of the bonds, so a formally empty shell has one too.", "What a shell has below the lowest energy that is counted, as in the 2s bands of N, O and F, is left out, so its count can be short.", "Energies are from the Fermi level, and states are counted down to −12 eV, or −17 for Rb 4p. A shell may have gaps between its marks, so its centre is a mean and needn't be a level. Weight in a distant band can pull a mark far out, and the centre too.", "Densities of states are of both spins, and are converged to about 5%, except beside narrow peaks and in dips. Those at the Fermi level are averaged over about 0.1 eV, so beside a steep edge they take in its tail.", "The empty d shell of Rb isn't projected on, though those of Ca, Sr and Ba are. So the other atoms' figures take in part of that weight, and can read up to about a fifth higher than they would beside one of those three.", "The rest of the states lies in shells that aren't named, such as most elements' outer s, or in no orbital, as between the atoms. Most metals' empty p shells aren't projected on, so their neighbours' counts and shares take in part of that weight.", "The empty d shell of Ca is projected on for the shares, and not for the counts.", "The d shell of Ca is wide enough to take in part of the neighbours' states, so its weight at the Fermi level can be too high.", "These states are calculated without spin–orbit coupling, which would split Rb 4p.", "The remaining notes are on the crystal's structure and ground state.", "Without a U, r²SCAN can turn an insulating oxide or halide with moments into a metal.", "r²SCAN can give a metal moments that are too large, or that the real one lacks, and can choose the wrong order."], "caution": "The crystal's structure or ground state is in some doubt; see the notes after the results.", "structure": {"cell": {"a": 12.34, "b": 7.414, "c": 7.097, "beta": 123.93}, "sites": [["Rb", "4i", 0.3779, 0, 0.6029], ["Ca", "2a", 0, 0, 0], ["Cu", "2c", 0, 0, 0.5], ["Cu", "4e", 0.25, 0.25, 0], ["F", "4i", 0.1046, 0, 0.3878], ["F", "4i", 0.3052, 0, 0.0796], ["F", "8j", 0.0997, 0.1926, 0.7101], ["F", "8j", 0.1487, 0.2268, 0.1221]], "relaxed_in": "r²SCAN", "starting_structure": "a calculated one from the Alexandria database"}, "values": {"filled_shells": {"Rb 4p": {"electrons_per_atom": 6.0, "centre_eV": -9.11, "lower_mark_eV": -9.2, "upper_mark_eV": -9.0}, "Cu 3d": {"electrons_per_atom": 8.8, "centre_eV": -3.9, "lower_mark_eV": -6.3, "upper_mark_eV": -1.8}, "F 2p": {"electrons_per_atom": 5.7, "centre_eV": -3.73, "lower_mark_eV": -6.0, "upper_mark_eV": -2.2}}, "states_at_the_fermi_level_per_eV_per_atom": 0.22, "mean_states_per_eV_per_atom_in_ranges_from_the_fermi_level": {"−1.5 to 0 eV": 0.076, "−0.3 to 0 eV": 0.12, "0 to 0.3 eV": 0.18, "0 to 1.5 eV": 0.18}, "shares_at_the_fermi_level_percent": {"Cu 3d": 64, "F 2p": 33, "the rest": 3}, "states_at_the_fermi_level_per_eV_per_atom_of_its_element": {"Ca 3d": 0.002, "Cu 3d": 0.86, "F 2p": 0.11}}, "ground_state": {"method": "r²SCAN", "program": "our DFT code", "energy_above_hull_meV_per_atom": 9, "magnetic_order": "ferrimagnetic", "kind_of_order_is_decided_in_this_method": false}, "notes_on_the_results": {"notes": ["Within 1.5 eV of the Fermi level the density of states, per eV and atom and averaged over about 0.1 eV, is highest (0.51) at +0.75 eV. It stays above half of that from +0.63 to +1.03 eV. Within 1.5 eV of the Fermi level it is lowest (0.000) at the upper end of that range.", "The remaining notes are on the crystal's structure and ground state.", "The crystal's relaxation began in space group R-3m with 18 atoms in the primitive cell, and didn't keep that symmetry.", "The magnetic order is undecided, since the lowest states are too close to rank with confidence.", "A non-collinear magnetic order, of which none was calculated, is likely to be lower.", "The ground state's Fermi level lies about 0.5 eV above a gap of about 0.5 eV, with 1 electron between them for every 18 atoms."]}, "run_times": {"this_property": ["Our DFT code, r²SCAN single point with density of states, 2 runs (18 atoms, 6×6×6 k-mesh, 11×11×11 k-mesh for the density of states, spin-polarised): 2.4 to 2.5 min each on 16 vCPUs (Intel Xeon).", "Of these, the runs added for the analysis of the shells (methods run: r²SCAN) used 40 vCPU-minutes.", "Of these, the runs added for the analysis of the Fermi level (methods run: r²SCAN) used 38 vCPU-minutes.", "A calculation may also rest on runs that weren't added for it."]}}